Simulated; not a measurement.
{"about": "The threshold displacement energy is the least kinetic energy that one atom of a crystal has to be given for a defect to be left behind. It decides which ions and electrons damage the crystal in plasma etching, ion implantation and electron microscopy, and it depends strongly on the direction of the kick.", "case": "Sb, bonded to 6 Te, in Sb2Te3 (tetradymite structure), kicked in one direction (about 3° off [1 1 −2 0], 43° from pointing at a bonded neighbour)", "series": ["Displacing Sb, bonded to 6 Te, in Sb2Te3 (tetradymite structure), as the kick's direction (indexed in hexagonal axes) changes", "Displacing an atom A, bonded to 6 X, in crystals A2X3 of the tetradymite structure, with the kick's direction fixed (about 3° off [1 1 −2 0], 43° from pointing at a bonded neighbour), as the crystal changes"], "method": "Born–Oppenheimer molecular dynamics in r²SCAN, in VASP (plane waves to 300 eV, the PAW files Sb, Te, one mean-value k-point, no spin, and Gaussian smearing of 0.1 eV), in a cell of 140 atoms at the lattice constants of r²SCAN+rVV10. One atom of the relaxed crystal is given the kick, and our own velocity Verlet integrator moves the atoms on VASP's forces. Friction on the half of the atoms that lie farthest from the kick stands in for the rest of the crystal. A trajectory ends once every atom is back on a site of its own element, though not necessarily its first one, or once the damage has stopped changing. What is left is then relaxed, and counts as damage if an atom is still out of place and the cell lies over 0.5 eV above the perfect one. The kick is raised in strides of 20%, or more while no atom gets far, and the first stride that leaves damage is halved. Where an atom first went over 1.8 bonds and came back, at under two thirds of the threshold, the kicks 9.5% on either side are tried too. This is the bulk crystal, in which the next layer stops an atom that would leave a monolayer.", "limits": "The nuclei are classical and start at rest, with no thermal or zero-point motion, which would blur the threshold. The electrons stay in their lowest state without spin, so excited states and doping play no part. The cell as a whole is neutral, though a vacancy and an interstitial in it can take opposite charges. Damage counts as lasting if it's still there at the end, however small the barrier to its healing, so much of it may not survive at room temperature. A stronger kick doesn't always leave more damage, and a narrow window of damage can be missed between the kicks that were tried, or below them.", "tests_of_the_method": "The cell's size, the friction and the rules for ending a trajectory were tested without DFT, on 180 thresholds in eight classical models of Si, diamond, SiC, GaN, CdTe, quartz and MgO, against longer runs in cells of about 4,000 atoms with no friction, and with the damage relaxed in both. Of the thresholds for any damage, 60% were the same and 86% within 20%, but 8% differed by over a factor of 1.5, and those for a vacancy and an interstitial did about as well. In the same models a search in steps of 9.5% found a lower window of damage in a tenth of the cases, a median 30% lower. The PAW files' errors at short range are from two free atoms' energy in r²SCAN, in VASP at 400 eV, less that with all electrons, in PySCF. Of 24 relaxed vacancy–interstitial pairs that were drawn at random (in Al2O3, AlN, GaAs, Ge, MgO, Si3N4, SiC, SiGe, SiO2), and run for 0.5 ps at about 250 K, 24 lasted. ", "lab_check": "In crystals of this sort these thresholds haven't been checked against measurements. In oxides, the same method's least thresholds for O came out 60% and 72% under two measured ones.", "crystal_in_r²SCAN": {"name": "Sb2Te3 (tetradymite structure)", "axes_in_which_directions_are_indexed_Å": {"a": [4.286, 0.0, 0.0], "b": [-2.143, 3.712, 0.0], "c": [0.0, 0.0, 31.085]}, "volume_per_atom_Å³": 32.96, "masses_Da": {"Sb": 121.76, "Te": 127.6}, "shortest_distance_between_the_supercell's_images_Å": 17.2, "the_struck_atom's_bonds_Å": {"Te": [3.0, 3.0, 3.01, 3.17, 3.17, 3.18]}, "note": "The cell, and so its axes and volume, are r²SCAN+rVV10's.", "the_struck_atom's_Bader_charge": 0.59, "mean_Bader_charges": {"Sb": 0.59, "Te": -0.39}}, "direction": {"name": "about 3° off [1 1 −2 0], 43° from pointing at a bonded neighbour", "unit_vector": [0.523, 0.851, 0.045], "atoms_near_its_line": [{"element": "Te", "ahead_Å": 2.09, "aside_Å": 2.4}, {"element": "Te", "ahead_Å": 2.18, "aside_Å": 2.05}, {"element": "Sb", "ahead_Å": 4.28, "aside_Å": 0.23}, {"element": "Te", "ahead_Å": 4.42, "aside_Å": 2.8}]}, "threshold_displacement_energy_in_r²SCAN": {"for_any_lasting_damage": {"eV": 7.24, "between_eV": [6.91, 7.57]}, "for_a_vacancy_and_an_interstitial": {"eV": 7.24, "between_eV": [6.91, 7.57]}, "about": "Each is the middle of the two kicks that it lies between. The second needs an empty site: one that is left over when as many sites as possible are each given an atom of their own, within 0.8 of their shortest bond, or 0.65 for an atom of another element that has a nearer site. The second is usually sought up to three times the first, or 153 eV. The first also counts switched bonds and swapped atoms, if they cost over 0.5 eV. Either counts damage among any of the crystal's elements, and not only the struck one."}, "kicks_tried_in_r²SCAN": [{"kick_eV": 6.91, "outcome": "no damage: the crystal healed", "farthest_move_of_the_struck_atom_Å": 2.22, "most_kinetic_energy_of_another_atom_eV": 1.7, "fs": 593, "steps": 87, "drift_in_energy_as_percent_of_the_kick": 0.5}, {"kick_eV": 7.57, "outcome": "damage (empty sites: 1 Sb; atoms between sites or sharing one: 1 Sb and 1 Te)", "farthest_move_of_the_struck_atom_Å": 2.7, "most_kinetic_energy_of_another_atom_eV": 1.9, "stored_energy_eV": 2.3, "fs": 933, "steps": 133, "drift_in_energy_as_percent_of_the_kick": 0.5}, {"kick_eV": 8.29, "outcome": "damage (empty sites: 1 Sb; atoms between sites or sharing one: 1 Sb and 1 Te)", "farthest_move_of_the_struck_atom_Å": 2.72, "most_kinetic_energy_of_another_atom_eV": 2.0, "stored_energy_eV": 2.3, "fs": 919, "steps": 132, "drift_in_energy_as_percent_of_the_kick": 0.2}], "course_of_the_weakest_damaging_kick_in_r²SCAN": {"kick_eV": 7.57, "columns": ["fs", "the struck atom's distance from its site, Å", "its kinetic energy, eV", "the cell's potential energy, eV"], "rows": [[8.04, 0.28, 7.39, 0.18], [11.33, 0.39, 7.21, 0.35], [18.04, 0.61, 6.63, 0.92], [25.1, 0.83, 5.72, 1.76], [36.98, 1.16, 3.85, 3.17], [52.15, 1.48, 1.9, 3.79], [79.7, 1.8, 0.43, 3.3], [115.28, 1.99, 0.26, 4.85], [175.28, 2.2, 0.25, 4.76], [257.78, 2.42, 0.07, 5.75], [385.28, 2.34, 0.23, 4.53], [572.78, 2.6, 0.07, 4.33], [865.28, 2.66, 0.05, 4.12]], "highest_potential_energy": {"eV": 5.91, "as_percent_of_the_kick": 78, "fs": 265.3, "the_struck_atom's_distance_from_its_site_Å": 2.42}, "most_kinetic_energy_of_another_atom": {"element": "Te", "eV": 1.87, "fs": 79.7}, "closest_approaches_Å": {"Sb–Sb": 2.75, "Sb–Te": 2.41, "Te–Te": 2.6}, "error_of_the_PAW_files_for_two_free_atoms_that_close_as_percent_of_the_kick": "No two atoms came within the range that was tested."}, "what_it_leaves_in_r²SCAN": {"kick_eV": 7.57, "the_struck_atom_ends": "sharing a site of Te with an atom of Te, 2.6 Å from its start", "empty_sites": [{"element": "Sb", "from_the_struck_atom's_site_Å": 0.0}], "atoms_out_of_place": 2, "those_atoms": [{"atom": "the struck Sb (number 0)", "moved_Å": 2.56, "nearest_site": "Te", "from_that_site_Å": 1.86, "from_the_nearest_empty_site_or_its_periodic_image_Å": 2.56, "shares_that_site_with_number": 24, "neighbours_Å": [["Te", 2.74], ["Te", 2.93], ["Te", 2.98], ["Te", 3.26], ["Sb", 3.28]]}, {"atom": "another Te (number 24)", "moved_Å": 1.01, "nearest_site": "Te", "from_that_site_Å": 1.01, "from_the_nearest_empty_site_or_its_periodic_image_Å": 3.8, "shares_that_site_with_number": 0, "neighbours_Å": [["Sb", 2.74], ["Sb", 2.94], ["Te", 3.36], ["Te", 3.45]]}], "atoms_that_took_a_like_atom's_site": 0, "stored_energy_eV": 2.3, "stored_as_percent_of_the_kick": 30}, "energies_by_method": {"about": "Single points in VASP, without spin, on the r²SCAN structures from the kick of 7.57 eV, each less the perfect cell's energy in the same method. They show how far the methods agree on the energies behind the threshold, and aren't thresholds themselves.", "potential_energy_of_its_highest_frame": {"r²SCAN": {"eV": 5.91}, "PBEsol": {"eV": 5.51, "percent_over_r²SCAN": -6.8}, "RPBE": {"eV": 5.68, "percent_over_r²SCAN": -3.8}, "HSE06": {"eV": 5.78, "percent_over_r²SCAN": -2.2}, "with_other_settings": {"r²SCAN on four k-points": {"eV": 5.82, "percent_over_r²SCAN": -1.5}}, "the_methods_agree_on_its_sign": true}, "energy_stored_in_the_relaxed_damage": {"r²SCAN": {"eV": 2.3}, "PBEsol": {"eV": 2.16, "percent_over_r²SCAN": -5.8}, "RPBE": {"eV": 2.3, "percent_over_r²SCAN": 0.3}, "HSE06": {"eV": 2.06, "percent_over_r²SCAN": -10.5}, "with_other_settings": {"r²SCAN on four k-points": {"eV": 2.29, "percent_over_r²SCAN": -0.4}}, "the_methods_agree_on_its_sign": true}, "spin": "In r²SCAN, a start from parallel moments on the atoms around the damage finds no lower state with spin."}, "projectiles_from_r²SCAN's_threshold_for_any_damage": {"about": "The least energy with which each could hand a free atom of this element 7.24 eV, in one head-on collision. These aren't a real ion's thresholds: it loses energy on its way in and pushes on several atoms at once, but in a compound can hand on more by way of another element's atom.", "ions_eV": {"H": 222.0, "He": 58.7, "B": 24.2, "F": 15.5, "Ar": 9.73, "As": 7.68, "Xe": 7.25}, "electron_keV": 309.0}, "doubts": ["Some of these results are doubtful; see the notes after them."], "structures": {"about": "Lengths are in Å, positions are Cartesian, and atoms are counted from 0.", "primitive_cell": {"symbols": ["Sb", "Sb", "Te", "Te", "Te"], "cell": [[2.1429, 1.2372, 10.3616], [-2.1429, 1.2372, 10.3616], [0.0, -2.4744, 10.3616]], "positions": [[0.0, 0.0, 12.3389], [0.0, 0.0, 18.7458], [0.0, 0.0, 0.0], [0.0, 0.0, 6.6796], [0.0, 0.0, 24.4051]]}, "struck_atom_of_the_primitive_cell": 0, "supercell_in_primitive_vectors": [[-4, 1, 2], [0, 3, -4], [0, -4, 3]], "struck_atom_of_the_supercell": {"number": 0, "starts_at": [-2.148, -13.607, -8.38]}, "supercell_after_the_kick_of_7.57_eV": {"symbols": ["Sb", "Sb", "Te", "Te", "Te", "Sb", "Sb", "Te", "Te", "Te", "Sb", "Sb", "Te", "Te", "Te", "Sb", "Sb", "Te", "Te", "Te", "Sb", "Sb", "Te", "Te", "Te", "Sb", "Sb", "Te", "Te", "Te", "Sb", "Sb", "Te", "Te", "Te", "Sb", "Sb", "Te", "Te", "Te", "Sb", "Sb", "Te", "Te", "Te", "Sb", "Sb", "Te", "Te", "Te", "Sb", "Sb", "Te", "Te", "Te", "Sb", "Sb", "Te", "Te", "Te", "Sb", "Sb", "Te", "Te", "Te", "Sb", "Sb", "Te", "Te", "Te", "Sb", "Sb", "Te", "Te", "Te", "Sb", "Sb", "Te", "Te", "Te", "Sb", "Sb", "Te", "Te", "Te", "Sb", "Sb", "Te", "Te", "Te", "Sb", "Sb", "Te", "Te", "Te", "Sb", "Sb", "Te", "Te", "Te", "Sb", "Sb", "Te", "Te", "Te", "Sb", "Sb", "Te", "Te", "Te", "Sb", "Sb", "Te", "Te", "Te", "Sb", "Sb", "Te", "Te", "Te", "Sb", "Sb", "Te", "Te", "Te", "Sb", "Sb", "Te", "Te", "Te", "Sb", "Sb", "Te", "Te", "Te", "Sb", "Sb", "Te", "Te", "Te"], "cell": [[-10.7144, -8.6604, -10.3616], [-6.4286, 13.6091, -10.3616], [8.5715, -12.3719, -10.3616]], "positions": [[-0.35, -13.02, -6.65], [-2.23, -13.66, -2.01], [-2.14, -13.61, -20.76], [-2.13, -13.59, -14.01], [-2.13, -13.61, 3.67], [-4.36, -9.89, -8.45], [-4.29, -9.9, -1.98], [-4.28, -9.94, -20.77], [-4.27, -9.9, -14.03], [-4.27, -9.92, 3.66], [-6.45, -6.14, -8.38], [-6.45, -6.17, -1.98], [-6.43, -6.25, -20.74], [-6.44, -6.19, -14.06], [-6.43, -6.27, 3.61], [-6.43, -8.7, 1.95], [-6.43, -8.66, 8.3], [-6.47, -8.63, -10.39], [-6.44, -8.63, -3.69], [-6.48, -8.64, 14.01], [-8.56, -2.48, -8.41], [-8.59, -2.44, -1.92], [-8.58, -2.43, -20.7], [-8.68, -2.54, -14.01], [-8.47, -3.31, 4.24], [-8.61, -5.06, 1.88], [-8.58, -4.98, 8.46], [-8.6, -4.93, -10.38], [-8.58, -4.9, -3.63], [-8.58, -4.93, 14.03], [-10.7, 1.25, -8.42], [-10.71, 1.22, -1.9], [-10.69, 1.24, -20.71], [-10.75, 1.22, -14.07], [-10.9, 1.57, 3.81], [-2.17, -6.14, -8.35], [-2.14, -6.14, -1.97], [-2.14, -6.19, -20.73], [-2.13, -6.21, -14.06], [-2.13, -6.22, 3.67], [-2.16, -8.68, 1.94], [-2.13, -8.69, 8.38], [-2.17, -8.64, -10.34], [-2.15, -8.55, -3.66], [-2.15, -8.6, 14.05], [-4.31, -2.45, -8.43], [-4.28, -2.47, -1.97], [-4.3, -2.46, -20.68], [-4.15, -2.56, -13.96], [-4.25, -2.48, 3.68], [-4.27, -4.96, 1.95], [-4.2, -4.97, 8.41], [-4.29, -4.95, -10.36], [-4.3, -4.91, -3.67], [-4.3, -4.91, 14.04], [-6.44, 1.24, -8.37], [-6.54, 1.19, -1.86], [-6.5, 1.23, -20.66], [-6.47, 1.17, -14.15], [-6.33, 1.33, 3.66], [-6.22, -1.13, 1.92], [-6.29, -1.31, 8.39], [-6.43, -1.24, -10.38], [-6.45, -1.22, -3.62], [-6.44, -1.22, 14.03], [-8.66, 2.6, 1.95], [-8.56, 2.64, 8.41], [-8.57, 2.47, -10.4], [-8.57, 2.45, -3.64], [-8.58, 2.46, 14.03], [2.16, -8.68, 1.98], [2.14, -8.69, 8.37], [2.13, -8.66, -10.31], [2.16, -8.61, -3.68], [2.18, -8.62, 14.08], [0.02, -2.49, -8.36], [0.08, -2.46, -1.94], [0.01, -2.45, -20.67], [0.02, -2.52, -14.04], [0.04, -2.49, 3.71], [0.02, -4.9, 2.05], [0.02, -4.97, 8.39], [0.04, -4.98, -10.31], [0.01, -4.91, -3.68], [0.0, -4.93, 14.03], [-2.17, 1.28, -8.38], [-2.13, 1.26, -2.09], [-2.13, 1.26, -20.63], [-2.1, 1.23, -14.05], [-2.11, 1.26, 3.72], [-2.09, -1.24, 2.01], [-2.07, -1.19, 8.35], [-2.14, -1.23, -10.4], [-2.17, -1.24, -3.68], [-2.18, -1.24, 14.04], [-4.21, 2.58, 2.0], [-4.25, 2.49, 8.42], [-4.29, 2.48, -10.39], [-4.33, 2.44, -3.64], [-4.31, 2.47, 14.04], [-6.44, 6.21, 1.95], [-6.38, 6.24, 8.35], [-6.42, 6.16, -10.43], [-6.44, 6.14, -3.68], [-6.42, 6.16, 14.05], [6.42, -8.56, 2.05], [6.37, -8.67, 8.4], [6.42, -8.66, -10.34], [6.46, -8.63, -3.64], [6.45, -8.65, 14.06], [4.39, -4.99, 2.11], [4.26, -4.97, 8.37], [4.3, -4.97, -10.36], [4.33, -4.91, -3.67], [4.3, -4.94, 14.04], [2.15, -1.22, 1.92], [2.12, -1.24, 8.31], [2.15, -1.28, -10.4], [2.14, -1.24, -3.67], [2.14, -1.26, 14.02], [0.0, 2.47, 2.02], [0.0, 2.6, 8.51], [0.0, 2.46, -10.38], [-0.03, 2.48, -3.72], [-0.03, 2.38, 14.01], [-0.05, -0.04, 12.34], [0.01, -0.05, 18.7], [-0.01, 0.01, 0.02], [0.02, 0.02, 6.67], [0.01, -0.01, 24.4], [-2.14, 6.19, 2.02], [-2.12, 6.19, 8.39], [-2.14, 6.19, -10.36], [-2.18, 6.16, -3.7], [-2.09, 6.19, 14.03], [-4.27, 9.89, 1.95], [-4.17, 9.86, 8.51], [-4.28, 9.89, -10.36], [-4.3, 9.86, -3.71], [-4.29, 9.9, 14.05]]}}, "notes_on_the_results": {"doubts": ["At 7.57 eV an atom ends 0.86 bonds from its own site, close to where that site would count as empty or not, so the threshold for a vacancy may rest on our choice of that limit."]}, "run_times": ["r²SCAN+rVV10 relaxation of the crystal's own cell in VASP (5 atoms): 5,179 s on 16 vCPUs (AMD EPYC).", "r²SCAN relaxation in VASP (140 atoms): 598 s on 32 vCPUs (AMD EPYC).", "a leg of a r²SCAN trajectory in VASP, 8 runs (140 atoms): 465 to 3,708 s each on 32 vCPUs (AMD EPYC, Intel Xeon).", "r²SCAN relaxation after a trajectory, in VASP, 2 runs (140 atoms): 485 to 540 s each on 32 vCPUs (AMD EPYC).", "single points in VASP (r²SCAN, PBEsol, RPBE), 3 runs (140 atoms): 188 to 336 s each on 32 vCPUs (AMD EPYC, Intel Xeon).", "single point in VASP (r²SCAN), 4 runs (140 atoms): 358 to 669 s each on 32 vCPUs (AMD EPYC, Intel Xeon).", "single points in VASP (r²SCAN, HSE06), 3 runs (140 atoms): 3,602 to 4,995 s each on 32 vCPUs (AMD EPYC).", "r²SCAN single point in VASP, with Bader's charges by critic2 (140 atoms): 302 s on 32 vCPUs (Intel Xeon)."]}